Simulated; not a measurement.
{"formula": "La10S19", "space_group": "P4_2/n", "property": "band gap", "method": {"name": "HSE06, without phonons or spin–orbit coupling, but for the values that name the coupling", "program": "dft", "known_error": "In our tests on 150 semiconductors to which it gave 1 to 4 eV, HSE06 missed the measured gap by 0.3 eV on average, and was up to about 1 eV too narrow in ionic ones."}, "structure": {"origin_choice": 2, "cell": {"a": 9.164, "c": 16.39}, "sites": [["La", "4e", 0.75, 0.25, 0.113], ["La", "8g", 0.041, 0.1519, 0.3769], ["La", "8g", 0.0562, 0.1465, 0.8986], ["S", "2a", 0.25, 0.25, 0.25], ["S", "4e", 0.75, 0.25, 0.4329], ["S", "8g", 0.0299, 0.6998, 0.2511], ["S", "8g", 0.0485, 0.1509, 0.0754], ["S", "8g", 0.0537, 0.148, 0.5619], ["S", "8g", 0.0822, 0.6098, 0.75]], "relaxed_in": "r²SCAN", "starting_structure": "a calculated one from the Materials Project"}, "values": {"band_gap_eV": 1.39, "gap_type": "direct", "valence_top_at": "Γ", "conduction_bottom_at": "Γ", "least_direct_gap_eV": 1.39, "band_gap_with_spin_orbit_eV": 1.39}, "ground_state": {"method": "r²SCAN", "program": "dft", "energy_above_hull_meV_per_atom": 0, "band_gap_eV": 0.98, "magnetic_order": "none"}, "notes_on_the_results": {"notes": ["Spin–orbit coupling doesn't change the gap in r²SCAN on this structure, and so is taken not to change HSE06's."]}, "run_times": {"this_property": ["HSE06 single point with band energies (58 atoms, 4 k-points, bands at 3 k-points): 50 s on 32 vCPUs (AMD EPYC).", "r²SCAN+SOC single point with band energies (58 atoms, 18 k-points, with a search for the band edges over many further k-points): 2.6 min on 16 vCPUs (AMD EPYC).", "Together these used 68 vCPU-minutes.", "Of these, the runs added for a study of the band edges with spin–orbit coupling (methods run: r²SCAN+SOC) used 42 vCPU-minutes.", "A calculation may also rest on runs that weren't added for it."]}}